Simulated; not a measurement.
{"formula": "Cu2CdGeTe3S", "space_group": "Cm", "property": "Seebeck coefficient against doping and temperature", "of": {"carriers": "electrons"}, "method": {"name": "Boltzmann equation at a constant relaxation time, on r²SCAN's bands with spin–orbit coupling and without rVV10", "program": "The DFT code and BoltzTraP2 26.3.1", "known_error": "In our tests on six undoped semimetals at 300 K, it had the wrong sign in four, and missed the measured coefficients by 9 to 177 μV/K. In later tests with the DFT code on ScAs and WSi₂, whose bands overlap by over 1 eV, it had the right signs, and missed their small coefficients by up to 7 μV/K. In our tests on 18 doped crystals with gaps under 1 eV in r²SCAN, it missed 76 measured coefficients by 24 μV/K in the median, and nine in ten by under 100."}, "notes": ["BoltzTraP2 interpolated the bands from 399 k-points that symmetry leaves distinct, and misses further points near the edges by about 2 meV.", "The undoped values hang on the gap, and the coefficient above all on the assumption that electrons and holes have the same relaxation time.", "Each mass is that of one parabolic band with as many electrons and the same conductivity or Seebeck coefficient. Those are of the electrons alone, and count the undoped crystal's own among them.", "The values without an axis are for grains of all orientations side by side. In so low a symmetry the axes are the conductivity's principal ones, which are found anew at each doping and temperature.", "While one sign of carrier conducts, the coefficient depends on how the relaxation time changes with energy, and not on its length. The second set of values has scattering in proportion to the density of states, which in doped crystals missed measurements by more, nearly always falling short, and sometimes had the wrong sign.", "Doping only moves the Fermi level in the static crystal's bands, which is crude at 10²¹ per cm³. Phonon drag and polarons are left out, and whether the crystal can be so doped or so heated isn't calculated.", "The remaining notes are on the crystal's structure and ground state.", "The ground state's two gaps alone don't show whether spin–orbit coupling has inverted the bands.", "r²SCAN+rVV10 puts Cu's and Ag's filled d levels too high, so such a compound's gap is typically 0.6 to 1.1 eV too narrow, and can close."], "caution": "Some of these results are doubtful; see the notes after them.", "structure": {"cell": {"a": 8.445, "b": 8.477, "c": 7.086, "beta": 125.56}, "sites": [["Cu", "4b", 0, 0.2242, 0], ["Cd", "2a", 0.4713, 0, 0.4572], ["Ge", "2a", 0.0076, 0, 0.4664], ["Te", "2a", 0.6253, 0, 0.1921], ["Te", "4b", 0.1309, 0.2377, 0.7524], ["S", "2a", 0.0962, 0, 0.2144]], "relaxed_in": "r²SCAN+rVV10", "starting_structure": "a calculated one from the Open Quantum Materials Database"}, "values": {"net_doping_per_cm3": [1e+18, 1e+19, 1e+20, 1e+21], "seebeck_coefficient_microvolt_per_K": {"300 K": [-277, -148, -56, null], "600 K": [-96, -196, -109, null], "900 K": [-62, -116, -152, -63]}, "seebeck_coefficient_with_scattering_by_density_of_states_microvolt_per_K": {"300 K": [-226, -89, -1, null], "600 K": [-148, -139, -24, null], "900 K": [-116, -118, -53, 40]}, "seebeck_coefficient_by_axis_microvolt_per_K": {"best conducting": {"300 K": [-284, -149, -56, null], "600 K": [-19, -201, -111, null], "900 K": [-12, -96, -156, -71]}, "second": {"300 K": [-290, -142, -57, null], "600 K": [-169, -209, -111, null], "900 K": [-75, -159, -157, -67]}, "third": {"300 K": [-251, -152, -54, null], "600 K": [-130, -175, -104, null], "900 K": [-118, -99, -139, -44]}}, "conductivity_over_relaxation_time_1e18_per_ohm_m_s": {"300 K": [0.13, 1.1, 8.9, null], "600 K": [0.63, 1.2, 8.2, null], "900 K": [1.9, 2.2, 7.3, 34]}, "conductivity_over_relaxation_time_by_axis_1e18_per_ohm_m_s": {"best conducting": {"300 K": [0.14, 1.3, 10, null], "600 K": [0.77, 1.4, 9.7, null], "900 K": [2.4, 2.6, 8.7, 43]}, "second": {"300 K": [0.13, 1.2, 8.7, null], "600 K": [0.56, 1.2, 8.2, null], "900 K": [1.7, 2.0, 7.3, 36]}, "third": {"300 K": [0.1, 0.88, 7.5, null], "600 K": [0.56, 1.0, 6.8, null], "900 K": [1.7, 1.9, 5.9, 23]}}, "undoped_seebeck_coefficient_microvolt_per_K": {"300 K": -68, "600 K": -67, "900 K": -54}, "undoped_seebeck_coefficient_with_scattering_by_density_of_states_microvolt_per_K": {"300 K": -177, "600 K": -142, "900 K": -116}, "undoped_seebeck_coefficient_by_axis_microvolt_per_K": {"best conducting": {"300 K": 102, "600 K": 25, "900 K": -1}, "second": {"300 K": -211, "600 K": -119, "900 K": -71}, "third": {"300 K": -199, "600 K": -149, "900 K": -112}}, "undoped_conductivity_over_relaxation_time_1e18_per_ohm_m_s": {"300 K": 0.05, "600 K": 0.6, "900 K": 1.9}, "undoped_conductivity_over_relaxation_time_by_axis_1e18_per_ohm_m_s": {"best conducting": {"300 K": 0.067, "600 K": 0.77, "900 K": 2.3}, "second": {"300 K": 0.043, "600 K": 0.52, "900 K": 1.7}, "third": {"300 K": 0.04, "600 K": 0.52, "900 K": 1.7}}, "undoped_carriers_of_each_sign_per_cm3": {"300 K": 2.6e+17, "600 K": 3.9e+18, "900 K": 1.5e+19}, "fermi_level_above_the_conduction_band_bottom_eV": {"300 K": [-0.02, 0.06, 0.24, null], "600 K": [-0.04, 0.02, 0.21, null], "900 K": [-0.02, 0.01, 0.17, 0.49]}, "conductivity_mass_in_electron_masses": {"300 K": [0.24, 0.26, 0.32, null], "600 K": [0.28, 0.28, 0.34, null], "900 K": [0.33, 0.34, 0.4, 0.82]}, "seebeck_mass_in_electron_masses": {"300 K": [0.25, 0.28, 0.41, null], "600 K": [0.31, 0.32, 0.43, null], "900 K": [0.39, 0.4, 0.47, 0.72]}, "highest_power_factor_over_relaxation_time_1e10_W_per_m_K2_s": {"300 K": 3.1, "600 K": 10, "900 K": 19}, "doping_at_that_power_factor_per_cm3": {"300 K": 2e+20, "600 K": 2e+20, "900 K": 3e+20}, "seebeck_coefficient_at_that_power_factor_microvolt_per_K": {"300 K": -47, "600 K": -87, "900 K": -114}, "with_a_coefficient_of_at_least_100_microvolt_per_K": {"highest_power_factor_over_relaxation_time_1e10_W_per_m_K2_s": {"300 K": 2.6, "600 K": 10}, "doping_at_that_power_factor_per_cm3": {"300 K": 2e+19, "600 K": 1e+20}, "seebeck_coefficient_at_that_power_factor_microvolt_per_K": {"300 K": -104, "600 K": -101}}, "gap_of_these_bands_eV": 0.14}, "ground_state": {"method": "r²SCAN+rVV10", "program": "dft", "energy_above_hull_meV_per_atom": 34, "magnetic_order": "none"}, "notes_on_the_results": {"notes": ["The undoped crystal's own electrons and holes change the coefficient by 10 μV/K or more up to 10¹⁸ per cm³ at 300 K, up to 10¹⁹ at 600 K and up to 10¹⁹ at 900 K, and the second set's often at heavier doping and lower temperature too. Those values hang on the gap, and on giving electrons and holes the same relaxation time. r²SCAN usually makes a gap too narrow. HSE06 gives these bands a gap of 0.66 eV.", "The bands have a gap of 0.14 eV, against a gap of 0.22 eV without spin–orbit coupling. A narrow gap or an overlap can change much with the method, and these results with it.", "Within 0.3 eV of their bottom, the conduction bands have minima at the zone-boundary point k = (1, 0, −0.5) (one valley), at Γ (one valley, 0.07 eV higher) and at the zone-boundary point k = (0, 1, 0) (one valley, 0.24 eV higher). Here k is in the reciprocal axes of the conventional cell. Valleys with a barrier of under 15 meV between them count as one.", "A null Seebeck coefficient at one doping is where the Fermi level would lie over 0.5 eV beyond the gap, which wasn't calculated.", "The highest power factor is sought among the dopings of 10¹⁷ to 10²¹ per cm³ that give the coefficient the carriers' own sign, and leave the Fermi level within 0.5 eV of the gap. At 300 and 600 K its coefficient is under 100 μV/K in size, so the carriers' own conduction of heat would leave a poor thermoelectric."]}, "run_times": {"this_property": ["r²SCAN single point, 2 runs (8 atoms): 8 s (48 k-points) and 20 s (200 k-points) on 4 vCPUs (AMD EPYC).", "r²SCAN single point with band energies (8 atoms, 120 k-points, bands at 172 k-points): 15 s on 16 vCPUs (AMD EPYC).", "r²SCAN single point with band energies (8 atoms, 120 k-points, bands at 10 k-points): 13 s on 4 vCPUs (AMD EPYC).", "r²SCAN+SOC single point with band energies, 4 runs (8 atoms, 100 k-points): from 31 s (bands at 45 k-points) to 79 s (bands at 167 k-points) on 16 vCPUs (AMD EPYC), summing to 3.6 min.", "BoltzTraP2, band interpolation and Boltzmann transport (8 atoms, 8 bands, 399 irreducible k-points): 23 s on 4 vCPUs (AMD EPYC).", "BoltzTraP2, band interpolation and search for valleys (8 atoms, 8 bands, 399 irreducible k-points): 17 s on 4 vCPUs (AMD EPYC).", "Together these used 68 vCPU-minutes."]}}